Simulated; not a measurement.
{"formula": "Mn4Co8Al3Ge", "space_group": "R-3m", "property": "magnetic moments under pressure", "method": {"name": "r²SCAN, from cells of slightly less and more volume with the shape and atoms relaxed, at 0 K", "program": "dft", "known_error": "In our tests of r²SCAN on three strongly magnetic metals, the net moment's fall with pressure was within 12% of the measured one in two of them, but three times too small in YFe₂, and in 29 crystals whose d ln m/d ln V was 1 or more, another meta-GGA found no magnetic order in half, and typically differed by a factor of two in the rest."}, "notes": ["The remaining notes are on the crystal's structure and ground state.", "r²SCAN puts the magnetic metals Cr, Fe and Co too low in energy beside many of their compounds, so one that has been made can seem unstable, most of all where that element is among its competing phases.", "r²SCAN can give a metal moments that are too large, or that the real one lacks, and can choose the wrong order."], "caution": "The crystal's structure or ground state is in some doubt; see the notes after the results.", "structure": {"cell": {"a": 4.007, "c": 39.257}, "sites": [["Mn", "6c", 0, 0, 0.1242], ["Mn", "6c", 0, 0, 0.375], ["Co", "6c", 0, 0, 0.0625], ["Co", "6c", 0, 0, 0.1871], ["Co", "6c", 0, 0, 0.3125], ["Co", "6c", 0, 0, 0.438], ["Al", "3a", 0, 0, 0], ["Al", "6c", 0, 0, 0.2502], ["Ge", "3b", 0, 0, 0.5]], "relaxed_in": "r²SCAN", "starting_structure": "a guess, made by putting other elements into another crystal's structure, and relaxing or resizing it with learned potentials"}, "values": {"log_moment_slope_with_log_volume": 0.56, "hydrostatic_bulk_modulus_GPa": 199}, "ground_state": {"method": "r²SCAN", "program": "dft", "energy_above_hull_meV_per_atom": 3, "magnetic_order": "ferromagnetic", "kind_of_order_is_decided_in_this_method": false}, "notes_on_the_results": {"notes": ["With 2% less and more volume (steps of 0.02 in ln V), and the shape and atoms relaxed, in the same magnetic order, the pressure changes by +4.20 and −3.78 GPa, which is a bulk modulus of 199 GPa. Each 1% of volume changes a by 0.33% and c by 0.34%.", "The integral of the spin density's size, which is 1.34 μB per atom, changes by −1.05% when squeezed and by +1.20% when stretched, so d ln m/d ln V is 0.56. The net moment changes by −0.106 and +0.143 μB per formula unit.", "The remaining notes are on the crystal's structure and ground state.", "The magnetic order is undecided, since the lowest states are too close to rank with confidence."]}, "run_times": {"this_property": ["r²SCAN relaxation in a fixed cell, 5 runs (16 atoms, 432 k-points, spin-polarised): from 27 s (1 step) to 84 s (3 steps) on 16 vCPUs (Intel Xeon), summing to 4.1 min."]}}